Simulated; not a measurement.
{"formula": "KLaPuCl6", "space_group": "P-31c", "property": "effective masses", "method": {"name": "r²SCAN+rVV10 without spin–orbit coupling or phonons, as the bare bands' conductivity masses, averaged over each edge's carriers at 300 K", "program": "The DFT code and BoltzTraP2 26.3.1"}, "notes": ["A carrier's mass is the harmonic mean over directions.", "The distance to the next band is the least at one k-point, among the states within 0.1 eV of the edge.", "A density-of-states mass is that of one band with both spins which would hold as many carriers.", "The moments are held in their order, which a real crystal may have lost at 300 K. Another order, even of nearly the same energy, can halve or double a heavy mass.", "Values are capped at 50 mₑ. A heavier mass is only rough, and the interpolation's noise can make it far too light.", "In reality an actinide's 5f bands are much changed by spin–orbit coupling and by correlation, which are left out, so the figures for any edge that is made of them are only a rough guide.", "Coordinates of k are in the reciprocal axes of the conventional cell.", "The remaining notes are on the crystal's structure and ground state.", "A partly filled 5f shell has several states in r²SCAN, and a calculation can end in one that is up to 0.1 eV per atom above the lowest, with another gap and another ranking of the magnetic orders.", "r²SCAN puts the filled 5f levels of plutonium too high and the empty ones too low, so the real gap may be much wider than r²SCAN's, as it was by 1.5 to 2 eV in our tests of three dioxides.", "The ground state's two gaps alone don't show whether spin–orbit coupling has inverted the bands.", "With spin–orbit coupling a gap in r²SCAN+rVV10 is usually too narrow, unless the bands are inverted, so it needn't be nearer the real one than the gap without.", "r²SCAN+rVV10 can choose the wrong magnetic order, or give one to a crystal that really has none."], "caution": "Some of these results are doubtful; see the notes after them.", "structure": {"cell": {"a": 7.386, "c": 12.51}, "sites": [["K", "2b", 0, 0, 0], ["La", "2c", "1/3", "2/3", 0.25], ["Pu", "2d", "2/3", "1/3", 0.25], ["Cl", "12i", 0.0021, 0.3601, 0.1282]], "relaxed_in": "r²SCAN+rVV10", "starting_structure": "a calculated one from the Alexandria database"}, "values": {"electron_mass_mₑ": 27, "electron_masses_by_direction_mₑ": {"in the ab plane": 22, "along c": "over 50"}, "electron_density_of_states_mass_mₑ": 15, "effective_density_of_conduction_states_at_300_K_per_cm3": 1.5e+21, "conduction_bottom_at": "near k = (0.54, −0.1, 0.24)", "distance_to_the_next_conduction_band_of_its_spin_eV": 0.0, "distance_to_the_conduction_bottom_of_the_other_spin_eV": 0.14, "hole_mass_mₑ": "over 50", "hole_masses_by_direction_mₑ": {"in the ab plane": "over 50", "along c": "over 50"}, "hole_density_of_states_mass_mₑ": 25, "effective_density_of_valence_states_at_300_K_per_cm3": 3.2e+21, "valence_top_at": "near k = (0.54, −0.1, 0.24)", "distance_to_the_next_valence_band_of_its_spin_eV": 0.0, "distance_to_the_valence_top_of_the_other_spin_eV": "over 3"}, "ground_state": {"method": "r²SCAN+rVV10", "program": "dft", "energy_above_hull_meV_per_atom": 103, "magnetic_order": "ferromagnetic", "kind_of_order_is_decided_in_this_method": false}, "notes_on_the_results": {"notes": ["Electrons, whose edge lies at a point near k = (0.54, −0.1, 0.24): 21.9 mₑ in the ab plane and 55 along c, with a harmonic mean of 27.4. Their density-of-states mass, that of one band with both spins which would hold as many carriers as all their valleys do, is 15.2 mₑ. At the edge's own wavevector, the next band of its spin lies 0.02 eV higher. Among the states within 0.1 eV of the edge, that vertical distance falls to zero. The other spin's edge lies about 0.14 eV higher.", "Holes, whose edge lies at a point near k = (0.54, −0.1, 0.24): 110 mₑ in the ab plane and 480 along c, with a harmonic mean of 150. Their density-of-states mass, that of one band with both spins which would hold as many carriers as all their valleys do, is 25.4 mₑ. At the edge's own wavevector, the next band of its spin lies 0.01 eV lower. Among the states within 0.1 eV of the edge, that vertical distance falls to zero. The other spin's edge lies about 4.98 eV lower.", "HSE06 puts the conduction bottom at M, so the electrons' masses may differ from these.", "HSE06 puts the valence top at M, so the holes' masses may differ from these.", "The gap of these bands, 0.57 eV, is well under HSE06's, 1.61, so their edges may be other states than the real ones, or have other shapes.", "A check of the slopes at some points suggests that the interpolation makes the holes about 10% too heavy.", "The remaining notes are on the crystal's structure and ground state.", "The ground state's moments on plutonium are the spins alone, without the orbital moments that spin–orbit coupling brings. The real moments on plutonium, and their order, may be quite different, or they may vanish.", "The magnetic order is undecided, since the lowest states are too close to rank with confidence."], "on_the_method": {"known_error": "We have no test on magnets or on bands as narrow as its electrons' and holes', whose masses depend strongly on the functional, and whose real carriers often hop as small polarons."}}, "run_times": {"this_property": ["r²SCAN+rVV10 single point with band energies, 5 runs (18 atoms, 100 k-points, spin-polarised): from 50 s (bands at 1 k-point) to 14 min (bands at 320 k-points) on 16 vCPUs, summing to 24 min.", "BoltzTraP2, band interpolation and Boltzmann transport (18 atoms, 42 bands, 39 irreducible k-points): 9 s on 4 vCPUs (Intel Xeon).", "Together these used 6.5 vCPU-hours."]}}